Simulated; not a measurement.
{"formula": "Mg2FeRuGe2", "space_group": "Ibam", "property": "orbital make-up of the electronic states", "method": {"name": "r²SCAN, with Löwdin's projections of the states", "program": "our DFT code", "known_error": "In our tests on 61 crystals, our DFT code and VASP agreed within 0.05 eV on a centre and 1 point on a share nine times in ten, but another choice of orbitals often changes a share by 10 to 60% of itself, and typically moves a centre by 0.1 eV, or by 0.3 for an early metal's d and 0.7 for a metal's p."}, "notes": ["Our DFT code projects the states on free atoms' orbitals, made orthogonal by Löwdin's method, and our own script averages over energy, so counts and shares are approximate.", "A shell's centre is the mean energy of the middle 80% of its filled states, over all its element's atoms, and its marks are the means around their 10% and 90% points. Its count includes its share of the bonds, so a formally empty shell has one too.", "Energies are from the Fermi level, and states are counted down to −12 eV, or −17 for Ge 4s and Ge 4p. A shell may have gaps between its marks, so its centre is a mean and needn't be a level. Weight in a distant band can pull a mark far out, and the centre too.", "Densities of states are of both spins, and are converged to about 5%, except beside narrow peaks and in dips. Those at the Fermi level are averaged over about 0.1 eV, so beside a steep edge they take in its tail.", "The rest of the states lies in shells that aren't named, such as most elements' outer s, or in no orbital, as between the atoms. Most metals' empty p shells aren't projected on, so their neighbours' counts and shares take in part of that weight.", "The remaining notes are on the crystal's structure and ground state.", "r²SCAN puts the magnetic metals Cr, Fe and Co too low in energy beside many of their compounds, so one that has been made can seem unstable, most of all where that element is among its competing phases.", "r²SCAN can give a metal moments that are too large, or that the real one lacks, and can choose the wrong order."], "caution": "The crystal's structure or ground state is in some doubt; see the notes after the results.", "values": {"filled_shells": {"Fe 3d": {"electrons_per_atom": 6.8, "centre_eV": -2.79, "lower_mark_eV": -4.6, "upper_mark_eV": -0.7}, "Ru 4d": {"electrons_per_atom": 7.6, "centre_eV": -2.6, "lower_mark_eV": -5.1, "upper_mark_eV": -0.7}, "Ge 4s": {"electrons_per_atom": 1.6, "centre_eV": -9.21, "lower_mark_eV": -10.4, "upper_mark_eV": -4.5}, "Ge 4p": {"electrons_per_atom": 3.6, "centre_eV": -3.37, "lower_mark_eV": -5.5, "upper_mark_eV": -1.1}}, "states_at_the_fermi_level_per_eV_per_atom": 0.23, "mean_states_per_eV_per_atom_in_ranges_from_the_fermi_level": {"−1.5 to 0 eV": 0.56, "−0.3 to 0 eV": 0.22, "0 to 0.3 eV": 0.28, "0 to 1.5 eV": 0.55}, "shares_at_the_fermi_level_percent": {"Ru 4d": 31, "Ge 4p": 29, "Fe 3d": 22, "Ge 4s": 3, "the rest": 15}, "states_at_the_fermi_level_per_eV_per_atom_of_its_element": {"Fe 3d": 0.3, "Ru 4d": 0.42, "Ge 4s": 0.021, "Ge 4p": 0.19}}, "structure": {"cell": {"a": 5.492, "b": 12.565, "c": 5.798}, "sites": [["Mg", "8j", 0.2476, 0.3381, 0], ["Fe", "4a", 0, 0, 0.25], ["Ru", "4b", 0.5, 0, 0.25], ["Ge", "8j", 0.2495, 0.1184, 0]], "relaxed_in": "r²SCAN", "starting_structure": "a calculated one from the Alexandria database"}, "ground_state": {"method": "r²SCAN", "program": "our DFT code", "energy_above_hull_meV_per_atom": 45, "magnetic_order": "antiferromagnetic"}, "notes_on_the_results": {"notes": ["Within 1.5 eV of the Fermi level the density of states, per eV and atom and averaged over about 0.1 eV, is highest (0.93) at −0.60 eV. It stays above half of that from −1.33 to −0.38 eV. Within 1.5 eV of the Fermi level it is lowest (0.20) at −0.10 eV.", "The remaining notes are on the crystal's structure and ground state.", "Against the structure on which the magnetic orders were first compared, the lowest one's relaxation strains the crystal by up to 1.3% and shifts atoms by up to 0.04 Å."]}, "run_times": {"this_property": ["Our DFT code, r²SCAN single point with density of states (12 atoms, 7×7×7 k-mesh, 13×13×13 k-mesh for the density of states, spin-polarised): 3.0 min on 16 vCPUs (AMD EPYC)."]}}